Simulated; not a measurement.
{"formula": "CaGa2Se4", "space_group": "I422", "property": "point defect", "of": {"defect": "Ga on Se's site"}, "method": {"name": "r²SCAN+rVV10 supercell at one k-point, searched from several starting structures in PBEsol, corrected for its size, and set against HSE06's band edges", "program": "VASP 6.6.1, with our DFT code for the band edges and the permittivity, and pydefect 0.10.1 for the correction"}, "notes": ["Charges from +3 to −3 were calculated, in a supercell of 56 atoms whose images lie 12.3 Å apart. There, at one mean-value k-point, away from Γ, VASP relaxed 24 defect structures with PBEsol, and then, with r²SCAN+rVV10, the best at each charge that the defect held. A relaxation stops, often at its first step in the second functional, once it is predicted to gain under 4 meV more in the first or 8 meV in the second, and that gain is counted. One that runs out of steps may have up to 50 meV left. The size correction (after Kumagai and Oba) uses a static permittivity of 11.6 to 18.2 by axis.", "The remaining notes are on the crystal's structure and ground state.", "The gap in r²SCAN+rVV10 is typically 20 to 30% too narrow, by our tests."], "caution": "Some of these results are doubtful; see the notes after them.", "values": {"host_band_gap_eV": 2.63, "stable_charges": [3, 2, 1, 0, -1], "further_charges_may_be_stable": true, "transition_levels": [{"charges": "+3/+2", "above_valence_band_eV": 0.66, "below_conduction_band_eV": 1.97}, {"charges": "+2/+1", "above_valence_band_eV": 0.73, "below_conduction_band_eV": 1.9}, {"charges": "+1/0", "above_valence_band_eV": 1.58, "below_conduction_band_eV": 1.05}, {"charges": "0/-1", "above_valence_band_eV": 1.75, "below_conduction_band_eV": 0.88}], "formation_energy_with_fermi_level_at_valence_band_top_eV": {"+3": 0.23, "+2": 0.89, "+1": 1.62, "0": 3.19, "-1": 4.94, "-2": 7.59}, "formation_energy_with_fermi_level_in_mid_gap_eV": 2.93, "growth_for_these_energies": {"favours_the_defect": "most", "chemical_potentials_from_elements_at_0_K_eV": {"Ga": -0.59, "Se": -0.77}, "in_equilibrium_with": ["the phases into which the crystal would decompose, in its place", "solid Ga₂Se₃ from the Materials Project", "solid GaSe from the Materials Project"]}, "opposite_growth": {"chemical_potentials_from_elements_at_0_K_eV": {"Ga": -1.74, "Se": 0.0}, "in_equilibrium_with": ["the phases into which the crystal would decompose, in its place", "elemental Se", "solid Ga₂Se₃ from the Materials Project"], "adds_to_formation_energy_eV": 1.92}, "unpaired_electrons": {"+3": 0, "+2": 1, "+1": 0, "0": 1, "-1": 0}, "capture_of_a_carrier": {"charge_before": 0, "captures": "hole", "zero_phonon_line_eV": 1.58, "relaxation_energy_eV": 0.75, "mean_phonon_energy_meV": 15, "huang_rhys_factor": 51.8, "classical_barrier_to_nonradiative_capture_eV": 0.23, "emission_peak_if_radiative_eV": 0.82, "emission_width_at_300_K_eV": 0.47}}, "structure": {"cell": {"a": 7.487, "c": 6.196}, "sites": [["Ca", "2a", 0, 0, 0], ["Ga", "4c", 0, 0.5, 0], ["Se", "8j", 0.1749, 0.6749, 0.25]], "relaxed_in": "r²SCAN+rVV10", "starting_structure": "a calculated one from the Alexandria database"}, "ground_state": {"method": "r²SCAN+rVV10", "program": "our DFT code", "energy_above_hull_meV_per_atom": 34, "magnetic_order": "none"}, "notes_on_the_results": {"notes": ["Aligned by the mean electrostatic potential, HSE06's valence-band top lies 0.27 eV below r²SCAN+rVV10's, and its conduction-band bottom 0.32 eV above r²SCAN+rVV10's, whose gap is 2.04 eV with the supercell's settings. Unless it is said below, a deep level stays put while those edges move, so its depth changes by that edge's shift.", "At a charge of −1, it has 2 Ga at 2.55 Å and 2 Ca at 3.19 to 3.25 Å, where Se had 2 Ga at 2.41 Å and 2 Ca at 3.17 Å, and lies 0.4 Å off the site. At a charge of 0, with one unpaired electron and 53% of the atoms' spin on one Ga and one Se, it has 2 Ga at 2.53 Å and 2 Ca at 3.27 to 3.37 Å, where Se had 2 Ga at 2.41 Å and 2 Ca at 3.17 Å, and lies 0.3 Å off the site. At a charge of +1, it has 4 Ga at 2.52 to 3.20 Å, 2 Se at 2.72 Å and 2 Ca at 3.45 Å, where Se had 2 Ga at 2.41 Å and 2 Ca at 3.17 Å, and lies 0.4 Å off the site, and 2 Se atoms have moved 0.9 Å towards the defect's site. At a charge of +2, with one unpaired electron and 53% of the atoms' spin on two Ga, it has 3 Se at 2.67 to 2.97 Å, 1 Ga at 2.87 Å and 1 Ca at 3.36 Å, where Se had 2 Ga at 2.41 Å and 2 Ca at 3.17 Å (of which 1 Ca is now 4.23 Å away and 1 Ga is now 3.52 Å away), and lies 1.6 Å off the site, and one Ga atom has moved 1.4 Å away from the defect's site. At a charge of +3, it has 3 Se at 2.54 to 2.90 Å and 1 Ga at 2.81 Å, where Se had 2 Ga at 2.41 Å and 2 Ca at 3.17 Å (of which 2 Ca are now 3.70 to 4.03 Å away and 1 Ga is now 3.25 Å away), and lies 1.4 Å off the site, and one Ga atom has moved 1.5 Å away from the defect's site.", "These energies put the crystal 25 meV per atom above its competing phases of other formulas, which is within the functional's error, so it is taken as level with them, which narrows the chemical potentials' range or fixes them.", "At a charge of 0 the defect can capture a hole from the valence-band top, which frees 1.58 eV. The atoms then move, by 12.1 amu^½ Å in mass-weighted distance, and give 0.75 eV to phonons, so the emission peaks at 0.82 eV. Of that relaxation, 0.14 eV is the correction for the cell's size, mostly for the ions' polarisation beyond it. The motion and its forces are only those within the cell. By the forces that set off that motion, the phonons' mean energy is 15 meV, and so the Huang–Rhys factor is 52. That makes the band 0.25 eV wide at half its height in the cold, and 0.47 eV at 300 K. The two states' parabolas cross 0.23 eV up, which is the classical barrier to capture without light. Any error in HSE06's gap passes into these energies. Stiff modes rule the phonons' mean energy, so the Huang–Rhys factor is a lower bound. In our tests in GaN, this method's emission peaks were 0.15 to 0.9 eV too low.", "These numbers aren't settled, and are only for information. With the Fermi level at the valence-band top, the formation energy came out at 10.84 eV at a charge of −3.", "The charges +2 and 0 are stable by 0.09 eV at most, which is within this method's error, so they may not all be stable. No charge more positive than +3 was calculated, though it may reach one, so a level may be missing, and the formation energy too high. Only the nearest neighbours are listed, so longer bonds may be left out. HSE06 often makes so wide a gap too narrow, by a few tenths of an eV or, in the widest, by over 2 eV, so levels may lie further from one edge or both than is given, and one just inside the true gap may be missed. The edges' error also passes into the formation energies of charged states, and of those with a shallow or localised carrier.", "The remaining notes are on the crystal's structure and ground state.", "The crystal lies 34 meV per atom above another structure of this formula, a measured one (COD 1537523) in space group Fddd."], "on_the_method": {"known_error": "This sort of defect wasn't checked systematically, but donors' levels deeper than 0.1 eV were 0.4 eV from measured ones on average, and anion vacancies' 0.6 eV; formation energies were 0.5 eV off for Schottky and Frenkel pairs, nearly all in halides, and a like calculation of neutral oxygen vacancies was 0.8 eV off."}}, "run_times": {"this_property": ["Our DFT code, r²SCAN single point, 2 runs (7 atoms): 6 s (45 k-points) and 11 s (6×6×6 k-mesh) on 4 vCPUs (AMD EPYC).", "Our DFT code, r²SCAN single point with band energies, 4 runs (7 atoms): from 4 s (5×5×5 k-mesh, bands at 4 k-points) to 14 s (45 k-points, bands at 61 k-points) on 4 vCPUs (AMD EPYC), summing to 35 s.", "Our DFT code, HSE06 single point with band energies (7 atoms, 45 k-points, bands at 6 k-points): 69 s on 16 vCPUs (Intel Xeon).", "Our DFT code, r²SCAN DFPT Γ-point phonons, permittivity and Born charges with their ground state (7 atoms, 5×5×5 k-mesh, further k-points of its own for the field's response): 53 s on 16 vCPUs (Intel Xeon).", "pydefect, finite-size charge corrections, 29 runs: 2 to 4 s each on 4 vCPUs, summing to 70 s.", "Its runs, timed or not, include those on the perfect crystal, and any on an element, but not those behind its hull of competing phases."]}}